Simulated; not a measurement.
{"formula": "Ba2Zn2P3", "space_group": "C2/m", "property": "phonon spectrum", "method": {"name": "harmonic phonons by finite displacements in r²SCAN+rVV10", "program": "The DFT code for the forces and phonopy 4.13 for the interpolation, with our own scripts for the force constants and sums", "known_error": "In our tests of r²SCAN on insulators without moments, the highest optical frequency at Γ, without any longitudinal shift, was typically 1.3% from the measured one (91 crystals) and the entropy at 298 K 1.2% (62), with nine in ten within about 6 and 4%, but one soft polar mode was 30% too low."}, "notes": ["The force constants are from frozen waves at 6 distinct wavevectors, on a superlattice that is at least 8 Å across.", "The band gap in r²SCAN+rVV10 is too small for Born charges, so the LO–TO splitting is left out near Γ, and the top of each band of modes may be too low. So may the highest frequency, and any gap between the bands may be too wide or not be real.", "On a superlattice under 10 Å across the displacements may be off by 5% or more, since it has few of the long waves on which they rest.", "The sums over the modes are given whether or not the crystal survives to each temperature, and leave out anharmonicity and thermal expansion.", "An instability between the calculated wavevectors could be missed, as could a weak one to a uniform strain.", "The Debye temperature is that of a Debye spectrum with the same mean frequency, and can lie far from the usual one, which rests on the sound waves.", "The dispersion's lines are in the reciprocal axes of the conventional cell, and run from Γ up to the wave that doubles the primitive cell. A point with * is interpolated, which is least sure for the lowest branches, and can make a real mode imaginary. On a superlattice under 10 Å across, a low mode with * can be off by half or more, as one was in our test of HfVGe. Without the LO–TO splitting, its longitudinal modes may be too low at ζ = 0, and any interpolated point is less sure.", "Wavevectors q are in the reciprocal axes of the conventional cell."], "caution": "Some of these results are doubtful; see the notes after them.", "structure": {"cell": {"a": 16.617, "b": 4.233, "c": 11.965, "beta": 126.43}, "sites": [["Ba", "4i", 0.1103, 0, 0.4504], ["Ba", "4i", 0.2297, 0, 0.8331], ["Zn", "4i", 0.0845, 0, 0.1393], ["Zn", "4i", 0.464, 0, 0.1814], ["P", "4i", 0.1006, 0, 0.949], ["P", "4i", 0.361, 0, 0.7257], ["P", "4i", 0.4372, 0, 0.3856]], "relaxed_in": "r²SCAN+rVV10", "starting_structure": "a calculated one, made by putting other elements into a structure from the Materials Project or the Crystallography Open Database and relaxing it with the learned potential PET-OMat"}, "values": {"has_imaginary_modes": false, "highest_frequency_cm-1": 407, "optical_frequencies_at_gamma_cm-1": [53, 60, 67, 70, 73, 74, 80, 87, 90, 94, 95, 98, 103, 110, 113, 115, 122, 127, 129, 130, 140, 150, 162, 169, 201, 216, 223, 234, 237, 242, 251, 256, 264, 268, 283, 292, 296, 298, 407], "frequencies_at_zone_boundary_cm-1": {"q = (0, 0, 1/2)": [36, 42, 46, 51, 57, 63, 67, 72, 79, 80, 88, 88, 91, 92, 103, 105, 105, 106, 114, 122, 127, 129, 139, 146, 150, 161, 193, 203, 220, 231, 235, 236, 240, 255, 256, 264, 269, 291, 291, 298, 299, 405], "q = (1, 0, 0)": [45, 57, 58, 60, 60, 63, 65, 71, 71, 77, 83, 93, 95, 100, 103, 108, 110, 111, 111, 113, 123, 133, 133, 144, 145, 161, 174, 195, 221, 234, 236, 240, 248, 250, 262, 266, 268, 280, 294, 298, 308, 405], "q = (1, 0, 1/2)": [45, 47, 50, 50, 62, 64, 72, 72, 75, 80, 84, 92, 93, 93, 102, 103, 106, 107, 111, 114, 121, 132, 134, 143, 153, 162, 178, 208, 217, 232, 235, 237, 241, 257, 262, 265, 267, 281, 296, 299, 310, 405], "q = (1/2, 1/2, 1/2)": [58, 64, 68, 73, 76, 81, 85, 85, 87, 91, 93, 100, 102, 106, 115, 115, 123, 126, 130, 137, 139, 148, 157, 160, 168, 193, 198, 211, 218, 220, 228, 231, 236, 272, 273, 282, 283, 285, 288, 295, 299, 398], "q = (1/2, 1/2, 0)": [61, 65, 65, 69, 77, 82, 83, 86, 88, 90, 94, 97, 101, 103, 116, 120, 123, 126, 133, 136, 142, 143, 156, 160, 169, 193, 198, 214, 215, 219, 231, 232, 233, 272, 273, 282, 283, 285, 287, 296, 299, 398]}, "dispersion_cm-1": {"(ζ, 0, 0)": {"ζ = 0": [0, 0, 0, 53, 60, 67, 70, 73, 74, 80, 87, 90, 93, 95, 98, 103, 110, 113, 115, 122, 127, 129, 130, 140, 150, 162, 169, 201, 216, 223, 235, 237, 242, 251, 256, 264, 269, 283, 292, 296, 298, 407], "ζ = 1/2*": [30, 32, 53, 55, 63, 63, 67, 73, 74, 75, 85, 87, 95, 96, 99, 108, 110, 112, 115, 118, 122, 130, 134, 142, 150, 161, 172, 199, 223, 233, 235, 235, 241, 250, 257, 265, 268, 283, 290, 299, 304, 406], "ζ = 1": [45, 57, 58, 60, 60, 63, 65, 71, 71, 77, 83, 93, 95, 100, 103, 108, 110, 111, 111, 113, 123, 133, 133, 144, 145, 161, 174, 195, 221, 234, 236, 240, 248, 250, 262, 266, 268, 280, 294, 298, 308, 405]}, "(0, ζ, 0)": {"ζ = 0": [0, 0, 0, 53, 60, 67, 70, 73, 74, 80, 87, 90, 93, 95, 98, 103, 110, 113, 115, 122, 127, 129, 130, 140, 150, 162, 169, 201, 216, 223, 235, 237, 242, 251, 256, 264, 269, 283, 292, 296, 298, 407], "ζ = 1/2*": [60, 65, 67, 71, 77, 82, 84, 84, 87, 93, 95, 97, 99, 105, 117, 117, 123, 126, 133, 135, 141, 145, 157, 159, 169, 192, 198, 214, 216, 219, 231, 231, 233, 271, 273, 280, 283, 283, 291, 296, 298, 398], "ζ = 1": [45, 57, 58, 60, 60, 63, 65, 71, 71, 77, 83, 93, 95, 100, 103, 108, 110, 111, 111, 113, 123, 133, 133, 144, 145, 161, 174, 195, 221, 234, 236, 240, 248, 250, 262, 266, 268, 280, 294, 298, 308, 405]}, "(0, 0, ζ)": {"ζ = 0": [0, 0, 0, 53, 60, 67, 70, 73, 74, 80, 87, 90, 93, 95, 98, 103, 110, 113, 115, 122, 127, 129, 130, 140, 150, 162, 169, 201, 216, 223, 235, 237, 242, 251, 256, 264, 269, 283, 292, 296, 298, 407], "ζ = 1/4*": [22, 25, 36, 52, 60, 62, 68, 74, 77, 84, 87, 89, 92, 96, 99, 101, 109, 110, 113, 123, 126, 129, 135, 143, 150, 161, 182, 202, 219, 226, 235, 236, 241, 252, 256, 264, 269, 287, 293, 297, 299, 406], "ζ = 1/2": [36, 42, 46, 51, 57, 63, 67, 72, 79, 80, 88, 88, 91, 92, 103, 105, 105, 106, 114, 122, 127, 129, 139, 146, 150, 161, 193, 203, 220, 231, 235, 236, 240, 255, 256, 264, 269, 291, 291, 298, 299, 405]}}, "density_of_states": {"bin_width_cm-1": 25, "percent_of_modes": [0, 2, 12, 16, 14, 11, 6, 4, 5, 8, 7, 11, 1, 0, 0, 1, 2]}, "mean_frequency_cm-1": 164, "mean_frequency_by_element_cm-1": {"Ba": 93, "Zn": 128, "P": 235}, "debye_temperature_of_the_mean_frequency_K": 314, "widest_gap_cm-1": 88, "branch_groups": [{"branches": 41, "range_cm-1": [0, 310], "kinetic_energy_percent": {"P": 41, "Ba": 29, "Zn": 29}}, {"branches": 1, "range_cm-1": [398, 407], "kinetic_energy_percent": {"P": 100}}], "zero_point_energy_meV_per_atom": 30.5, "vibrational_free_energy_meV_per_atom": {"50 K": 30, "100 K": 25, "200 K": 5, "298 K": -27, "600 K": -166, "1000 K": -411}, "vibrational_entropy_J_per_K_mol_atoms": {"50 K": 4.4, "100 K": 12.9, "200 K": 26.2, "298 K": 35.3, "600 K": 52.1, "1000 K": 64.7}, "isochoric_heat_capacity_J_per_K_mol_atoms": {"50 K": 8.4, "100 K": 16.1, "200 K": 21.8, "298 K": 23.4, "600 K": 24.5, "1000 K": 24.8}, "isochoric_specific_heat_at_298_K_J_per_g_K": 0.329, "mean_on_site_force_constant_N_per_m": {"Ba": 79, "Zn": 75, "P": 111}, "rms_displacement_along_one_axis_at_298_K_Å": {"Ba": 0.095, "Zn": 0.109, "P": 0.092}, "rms_displacement_along_one_axis_at_0_K_Å": {"Ba": 0.039, "Zn": 0.049, "P": 0.052}, "rms_displacement_by_axis_at_298_K_Å": {"Ba": {"a": 0.096, "b": 0.093, "c": 0.091}, "Zn": {"a": 0.111, "b": 0.1, "c": 0.122}, "P": {"a": 0.089, "b": 0.096, "c": 0.091}}}, "ground_state": {"method": "r²SCAN+rVV10", "program": "dft", "energy_above_hull_meV_per_atom": 29, "magnetic_order": "none"}, "notes_on_the_results": {"notes": ["With so small a gap the electrons are smeared by 0.15 eV, as a metal's are, which can put some of them across it.", "The zone's boundary is listed only where a wave doubles the cell. The softest mode there has 49% of its kinetic energy on Zn, 38% on Ba and 13% on P, and moves the atoms mostly along a. Zn moves furthest.", "The remaining notes are on the crystal's structure and ground state.", "In r²SCAN+rVV10, a gap as narrow as this crystal's is often half the real one, or less."]}, "run_times": {"this_property": ["r²SCAN+rVV10 single point, 118 runs: from 10 s (14 atoms, 160 k-points) to 2.8 min (28 atoms, 80 k-points) on 16 vCPUs, summing to 95 min.", "phonopy, phonon spectrum and thermal properties from given force constants (14 atoms): 2 s on 4 vCPUs (AMD EPYC).", "phonopy, phonon density of states from given force constants (14 atoms): 2 s on 4 vCPUs (AMD EPYC).", "phonopy, phonon dispersion from given force constants (14 atoms): 1 s on 4 vCPUs (AMD EPYC).", "Together these used 25 vCPU-hours."]}}